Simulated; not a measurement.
{"formula": "Ge2ON2", "space_group": "Imm2", "property": "dielectric response", "method": {"name": "r²SCAN perturbation theory, at 0 K", "program": "dft", "known_error": "In our tests against measurements, in r²SCAN, electronic permittivities of main-group and closed-shell compounds were typically 4% too high (65 crystals), and static ones under 20 were 4% off (85, mostly measured at room temperature)."}, "notes": ["The indices and the reflectance, at normal incidence, hold well below the gap and above the vibrations, and the polarisability is by Clausius and Mossotti's relation. A single permittivity is a mean over directions, and the single index and the reflectance follow from the mean electronic permittivity. The principal indices are listed lowest first, and the birefringence is their spread.", "Tensors have x along a and y in the plane of a and b, and a Born tensor is that of the atom at its site's listed position, with a row for each direction of the field.", "The listed frequencies are harmonic, at Γ and transverse, with each degenerate set given once. Stability away from Γ wasn't calculated.", "The static permittivity is for a cell that keeps its shape, so it leaves out any part from a piezoelectric strain.", "The remaining notes are on the crystal's structure and ground state.", "The gap in r²SCAN is typically 20 to 30% too narrow, by our tests."], "caution": "Some of these results are doubtful; see the notes after them.", "values": {"static_permittivity": 7.3, "electronic_permittivity": 3.87, "ionic_permittivity": 3.43, "refractive_index": 1.97, "principal_refractive_indices": [1.897, 1.962, 2.04], "birefringence": 0.143, "reflectance_below_the_gap": 0.106, "electronic_polarisability_Å3_per_formula_unit": 8.04, "static_permittivity_tensor": [[8.53, 0, 0], [0, 6.66, 0], [0, 0, 6.7]], "electronic_permittivity_tensor": [[4.16, 0, 0], [0, 3.6, 0], [0, 0, 3.85]], "born_charges_e": [{"site": "Ge", "mean": 3.32, "tensor": [[3.5, 0, 0], [0, 3.32, -0.25], [0, 0.7, 3.14]]}, {"site": "O", "mean": -1.99, "tensor": [[-1.33, 0, 0], [0, -3.45, 0], [0, 0, -1.2]]}, {"site": "N", "mean": -2.33, "tensor": [[-2.84, 0, 0], [0, -1.6, -0.65], [0, -0.58, -2.55]]}], "infrared_active_frequencies_cm-1": [194, 221, 330, 344, 407, 503, 744, 791, 800, 907], "permittivity_that_each_adds": [0.82, 0.0, 0.46, 0.29, 0.32, 0.11, 0.63, 0.4, 0.38, 0.02], "other_optical_frequencies_cm-1": [192, 786], "highest_polar_longitudinal_frequency_cm-1": 951}, "measured": ["Measured on Ge2N2O (phase not stated): refractive index 1.8 (film, GeO2 layer nitrided by long ammonia anneal)."], "structure": {"cell": {"a": 3.067, "b": 9.223, "c": 4.873}, "sites": [["Ge", "4d", 0, 0.1756, 0], ["O", "2a", 0, 0, 0.1405], ["N", "4d", 0, 0.2948, 0.3039]], "relaxed_in": "r²SCAN", "starting_structure": "a calculated one from the Alexandria database"}, "ground_state": {"method": "r²SCAN", "program": "dft", "energy_above_hull_meV_per_atom": 31, "magnetic_order": "none"}, "notes_on_the_results": {"notes": ["The k-mesh may be coarse for the vibrations. It wasn't refined further, since a small error in their forces would change the static permittivity by under 4%.", "Of the 3.43 that the ions add to the mean permittivity, 0.82 comes from the vibration at 194 cm⁻¹ (kinetic energy 92% O), 0.63 from that at 744 cm⁻¹ (84% N and 16% Ge) and 0.46 from that at 330 cm⁻¹ (48% N and 46% Ge). The polar vibrations' mean frequency, weighted by what each adds and taken over inverse squares, is 321 cm⁻¹.", "The lowest optical vibration's kinetic energy is 90% Ge, and the highest one's 51% N and 48% O.", "The remaining notes are on the crystal's structure and ground state.", "Another structure of this formula, a measured one (COD 1001224) in space group Cmc2_1, lies 26 meV per atom below the crystal."]}, "run_times": {"this_property": ["r²SCAN DFPT Γ-point phonons, permittivity and Born charges with their ground state (5 atoms, 128 k-points, further k-points of its own for the field's response): 35 s on 4 vCPUs (Intel Xeon)."]}}